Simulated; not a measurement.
{"formula": "CrF4", "space_group": "P2_1/c", "property": "band gap and magnetic moments under pressure", "method": {"name": "r²SCAN+U+rVV10 (U = 1 eV on Cr), from cells of slightly less and more volume with the shape and atoms relaxed, at 0 K", "program": "dft", "known_error": "In our tests of r²SCAN on nine mostly stiff crystals without moments, the gap's dE/d ln V was on average 1.0 eV from the measured one and its dE/dP 7 meV per GPa, though a soft crystal's error per GPa can be many times that, and those tests say nothing of a magnet's slopes."}, "notes": ["Its molecules, chains or layers are only weakly bound to one another, so the modulus, and any slope per GPa, is rough.", "The remaining notes are on the crystal's structure and ground state.", "In our tests on five chlorides and bromides, the gap in r²SCAN with a U was up to 1.5 eV too narrow. We have tested no fluoride, whose gap may be several eV too narrow.", "r²SCAN+U+rVV10 can choose the wrong magnetic order, or give one to a crystal that really has none."], "caution": "Some of these results are doubtful; see the notes after them.", "values": {"gap_slope_with_pressure_meV_per_GPa": -16.0, "gap_slope_with_log_volume_eV": 0.49, "least_direct_gap_slope_with_log_volume_eV": 0.4, "log_moment_slope_with_log_volume": 0.04, "hydrostatic_bulk_modulus_GPa": 30.6}, "structure": {"cell": {"a": 5.166, "b": 4.771, "c": 5.232, "beta": 116.81}, "sites": [["Cr", "2a", 0, 0, 0], ["F", "4e", 0.1148, 0.1883, 0.358], ["F", "4e", 0.3451, 0.6396, 0.6249]], "relaxed_in": "r²SCAN+U+rVV10 (U = 1 eV on Cr)", "starting_structure": "a calculated one from the Open Quantum Materials Database"}, "ground_state": {"method": "r²SCAN+U+rVV10", "program": "dft", "energy_above_hull_meV_per_atom": 40, "band_gap_eV": 0.79, "magnetic_order": "ferromagnetic", "kind_of_order_is_decided_in_this_method": false}, "notes_on_the_results": {"notes": ["With 2% less and more volume (steps of 0.02 in ln V), and the shape and atoms relaxed, in the same magnetic order, the pressure changes by +0.68 and −0.54 GPa, which is a bulk modulus of 30.6 GPa. Each 1% of volume changes a by 0.54%, b by 0.26% and c by 0.11%, and the angles too.", "The r²SCAN+U+rVV10 gap changes by −9 meV when squeezed and by +11 meV when stretched, so dE/d ln V is 0.49 eV and dE/dP is −16.0 meV per GPa.", "The least direct gap changes by −7 meV when squeezed and by +9 meV when stretched, so its dE/d ln V is 0.40 eV and its dE/dP is −13.2 meV per GPa.", "The integral of the spin density's size, which is 0.46 μB per atom, changes by −0.08% when squeezed and by +0.07% when stretched, so d ln m/d ln V is 0.04. The net moment doesn't change.", "A slope of under 1 eV in the volume is within the method's error, so even its sign is unsure.", "The remaining notes are on the crystal's structure and ground state.", "The crystal lies 40 meV per atom above another structure of this formula, a measured one (COD 1535142) in space group C2/c.", "The magnetic order is undecided, since the lowest states are too close to rank with confidence.", "The gap depends on the order: in r²SCAN+U+rVV10 and on the same k-points, another state, with opposed spins and no net moment, has a gap that is 0.10 eV wider."]}, "run_times": {"this_property": ["r²SCAN+U+rVV10 relaxation in a fixed cell, 9 runs (10 atoms, 336 k-points, spin-polarised): from 17 s (4 steps) to 48 s (5 steps) on 16 vCPUs, summing to 4.5 min.", "r²SCAN+U+rVV10 single point with band energies, 3 runs (10 atoms, 336 k-points, spin-polarised): from 10 s (bands at 86 k-points) to 16 s (bands at 76 k-points) on 16 vCPUs, summing to 40 s.", "Together these used 83 vCPU-minutes."]}}